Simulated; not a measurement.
{"formula": "RbIn4", "space_group": "I4/mmm", "property": "plasma frequency and Fermi velocity", "method": {"name": "r²SCAN", "program": "The DFT code and BoltzTraP2 26.3.1", "known_error": "In our tests on 28 metals, its plasma frequencies missed the measured ones by 13% in the median and were mostly too high, most of all in the magnets Fe and FeSn, at 1.7 and 2.6 times the measured."}, "notes": ["BoltzTraP2 interpolated the bands from 840 irreducible k-points. The sums over the Fermi surface are at 300 K, without spin–orbit coupling. The plasma frequency is Drude's, unscreened. All electrons are taken to have one mean free path λ, which isn't calculated. Correlations that make electrons heavier are left out."], "structure": {"cell": {"a": 4.929, "c": 12.748}, "sites": [["Rb", "2a", 0, 0, 0], ["In", "4d", 0, 0.5, 0.25], ["In", "4e", 0, 0, 0.3861]], "relaxed_in": "r²SCAN", "starting_structure": "a calculated one from the Materials Project"}, "values": {"plasma_frequency_eV": 4.47, "rms_fermi_velocity_1e5_m_per_s": 9.07, "resistivity_times_mean_free_path_1e-16_ohm_m2": 23.3, "lowest_plasma_frequency_eV": 2.64, "highest_plasma_frequency_eV": 5.14, "resistivity_times_mean_free_path_along_best_axis_1e-16_ohm_m2": 18.0, "resistivity_times_mean_free_path_along_worst_axis_1e-16_ohm_m2": 58.1}, "ground_state": {"method": "r²SCAN", "program": "dft", "energy_above_hull_meV_per_atom": 0, "magnetic_order": "none"}, "notes_on_the_results": {"notes": ["The plasma frequency is 5.14 eV in the ab plane and 2.64 along c, with a root mean square of 4.47.", "The resistivity times λ is 18.0 × 10⁻¹⁶ Ω m² in the ab plane and 58.1 along c, with a harmonic mean of 23.3."]}, "run_times": {"this_property": ["r²SCAN single point with band energies, 2 runs (5 atoms, 288 k-points): 7 s (bands at 60 k-points) and 8 s (bands at 153 k-points) on 4 vCPUs (AMD EPYC).", "r²SCAN single point with band energies, 5 runs (5 atoms, 288 k-points): from 6 s to 12 s (both of those: bands at 320 k-points) on 16 vCPUs, summing to 44 s.", "BoltzTraP2, band interpolation and Boltzmann transport, 4 runs (5 atoms, 3 bands): from 6 s (60 irreducible k-points) to 11 s (840 irreducible k-points) on 4 vCPUs (Intel Xeon), summing to 33 s.", "Together these used 15 vCPU-minutes."]}}